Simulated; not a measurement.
{"formula": "Hf2N2Te", "space_group": "Immm", "property": "relaxed structure and formation energy", "method": {"name": "r²SCAN", "program": "dft", "known_error": "On compounds other than oxides and halides in our tests, it missed measured formation enthalpies by 0.06 eV per atom and volumes by 1.6% on average. Its competing phases and elements may have used any of our builds. Put on one zero, their energies agreed within 0.13 meV per atom in nine of ten, but about one magnetic run in fifty ended in another state."}, "notes": ["A learned potential took the relaxation's first steps, and DFT finished it. No distortion of lower symmetry was looked for, except any that an order of spins or orbitals brings, so the crystal may be unstable against one.", "The values with spin–orbit coupling rest on a further run, with no atom moved. All the others leave it out.", "The hull is built from a list of measured and predicted phases of these elements, in the same method. Most of those were relaxed by a learned potential and then loosely by DFT, which in a few left the potential's cell as it was.", "In our tests the cohesive energies of 22 transition metals missed by 0.4 eV per atom on average, and a compound carries its elements' errors in proportion.", "The formation energy is relative to hcp Hf, N₂ molecules and trigonal Te."], "caution": "Some of these results are doubtful; see the notes after them.", "values": {"formation_energy_eV_per_atom": -1.644, "energy_above_hull_meV_per_atom": 0, "cohesive_energy_eV_per_atom": 6.56, "band_gap_eV": 1.11, "gap_is_direct": false, "least_direct_gap_eV": 1.21, "density_g_per_cm3": 8.9, "volume_Å3_per_atom": 19.13, "magnetic_order": "none", "formation_energy_with_spin_orbit_eV_per_atom": -1.638, "band_gap_with_spin_orbit_eV": 1.12, "least_direct_gap_with_spin_orbit_eV": 1.19, "dimensions_of_bonding": 3, "is_polar": false, "nearest_neighbours_Å": {"Hf–N": 2.14, "Hf–Te": 2.96}, "neighbours": {"Hf": "4 N at 2.14 Å and 2 Te at 2.96 Å", "N": "4 Hf at 2.14 Å", "Te": "4 Hf at 2.96 Å"}, "shortest_distances_of_other_pairs_Å": {"Hf–Hf": 3.23}, "lowest_mixture_of_other_formulas": [{"formula": "Hf3N4", "space_group": "Pnma", "share_of_atoms": 0.7, "formation_energy_eV_per_atom": -1.873, "structure_is_from": "the Materials Project"}, {"formula": "HfTe2", "space_group": "P-3m1", "share_of_atoms": 0.3, "formation_energy_eV_per_atom": -0.994, "structure_is_from": "the Materials Project"}], "energy_above_that_mixture_meV_per_atom": -34}, "structure": {"cell": {"a": 3.692, "b": 4.112, "c": 12.599}, "sites": [["Hf", "4i", 0, 0, 0.1839], ["N", "4j", 0.5, 0, 0.27], ["Te", "2b", 0, 0.5, 0.5]], "relaxed_in": "r²SCAN", "before_relaxation": {"source": "a calculated one from the Alexandria database", "space_group": "Immm", "cell": {"a": 3.703, "b": 4.132, "c": 12.63}, "sites": [["Hf", "4i", 0, 0, 0.1844], ["N", "4j", 0.5, 0, 0.2702], ["Te", "2b", 0, 0.5, 0.5]]}}, "notes_on_the_results": {"notes": ["Through its 4 N and 2 Te, Hf shares edges with 7 Hf, and corners with 4 Hf (Hf–N/Te–Hf 148 to 180°).", "Another structure of this formula, one built by analogy with a form of Hf₂N₂Se, in space group P-3m1, lies 13 meV per atom above the crystal.", "The relaxed crystal is itself among the listed phases, one from Alexandria.", "No moments survive from a start with parallel spins.", "The band gap is indirect, from a point near k = (0.47, 0, 0.01) to Γ. The least direct gap lies at Γ. Here k is in the reciprocal axes of the conventional cell.", "Without spin–orbit coupling, a narrow gap in r²SCAN of a compound of Sb, Te, Hg or Tl can be too wide as well as too narrow."]}, "run_times": {"relaxation_and_ground_state": ["The learned potential PET-MAD, first guess at the structure, which DFT may not use (5 atoms): 11 s on 4 vCPUs (AMD EPYC).", "r²SCAN single point, 3 runs (5 atoms): from 6 s (64 k-points) to 11 s (392 k-points) on 4 vCPUs (AMD EPYC), summing to 24 s.", "r²SCAN relaxation (5 atoms, 120 k-points, 6 steps): 10 s on 4 vCPUs (AMD EPYC).", "r²SCAN single point with band energies, 2 runs (5 atoms, 120 k-points): 7 s (bands at 10 k-points) and 9 s (bands at 111 k-points) on 4 vCPUs (AMD EPYC).", "r²SCAN+SOC single point with band energies (5 atoms, 64 k-points, bands at 8 k-points): 9 s on 4 vCPUs (AMD EPYC).", "Together these used 4.7 vCPU-minutes."]}}